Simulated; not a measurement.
{"formula": "Li4RhSbO6", "space_group": "C2", "property": "effective masses", "method": {"name": "r²SCAN without spin–orbit coupling or phonons, as the bare bands' conductivity masses, averaged over each edge's carriers at 300 K", "program": "The DFT code and BoltzTraP2 26.3.1"}, "notes": ["A carrier's mass is the harmonic mean over directions.", "The distance to the next band is the least at one k-point, among the states within 0.1 eV of the edge.", "Coordinates of k are in the reciprocal axes of the conventional cell.", "The remaining notes are on the crystal's structure and ground state.", "In our tests on compounds of Rh, Ir, Pd, Pt or Au with oxygen or a halogen, the gap in r²SCAN was typically 30 to 50% narrower than HSE06's, which may itself be too wide."], "caution": "Some of these results are doubtful; see the notes after them.", "structure": {"cell": {"a": 5.179, "b": 8.983, "c": 5.114, "beta": 109.58}, "sites": [["Li", "2a", 0, 0, 0], ["Li", "2a", 0, 0.32, 0], ["Li", "2a", 0, 0.6794, 0], ["Li", "2b", 0, 0.1633, 0.5], ["Rh", "2b", 0, 0.831, 0.5], ["Sb", "2b", 0, 0.4978, 0.5], ["O", "4c", 0.2289, 0.6594, 0.736], ["O", "4c", 0.2428, 0.4917, 0.2696], ["O", "4c", 0.2452, 0.341, 0.7341]], "relaxed_in": "r²SCAN", "starting_structure": "a calculated one from the Open Quantum Materials Database"}, "values": {"electron_mass_mₑ": 3.5, "electron_masses_by_direction_mₑ": {"at 3° from [101]": 2.5, "along b": 4.2, "at 3° from [10−1]": 4.3}, "electron_density_of_states_mass_mₑ": 7.1, "effective_density_of_conduction_states_at_300_K_per_cm3": 4.7e+20, "conduction_bottom_at": "near k = (0.4, 0.01, −0.31)", "distance_to_the_next_conduction_band_eV": 0.15, "hole_mass_mₑ": 5.6, "hole_masses_by_direction_mₑ": {"along b": 4.5, "at 2° from [101]": 5.7, "at 3° from [10−1]": 7.4}, "hole_density_of_states_mass_mₑ": 9.6, "effective_density_of_valence_states_at_300_K_per_cm3": 7.5e+20, "valence_top_at": "zone-boundary point k = (0, 1, 0)", "distance_to_the_next_valence_band_eV": 0.03}, "ground_state": {"method": "r²SCAN", "program": "dft", "energy_above_hull_meV_per_atom": 0, "magnetic_order": "none"}, "notes_on_the_results": {"on_the_method": {"known_error": "We have no test on bands as narrow as its electrons' and holes', whose masses depend strongly on the functional, and whose real carriers often hop as small polarons."}}, "run_times": {"this_property": ["r²SCAN single point with band energies, 4 runs (12 atoms, 100 k-points): from 8 s (bands at 150 k-points) to 20 s (bands at 320 k-points) on 16 vCPUs (Intel Xeon), summing to 57 s.", "r²SCAN single point with band energies, 2 runs (12 atoms, 100 k-points): 19 s (bands at 1 k-point) and 27 s (bands at 32 k-points) on 4 vCPUs (Intel Xeon).", "BoltzTraP2, band interpolation and Boltzmann transport (12 atoms, 5 bands, 434 irreducible k-points): 11 s on 4 vCPUs (AMD EPYC).", "Together these used 19 vCPU-minutes."]}}